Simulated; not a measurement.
{"formula": "BiNiIrO6", "space_group": "P4_2nm", "property": "Bader charges", "method": {"name": "r²SCAN+U (U = 2.4 eV on Ni), with Bader's analysis of the density", "program": "our DFT code", "known_error": "In our tests on over 100 crystals, our DFT code's and VASP's mean charges of an element differed by 0.01 e in the median, and by about 0.3 e at most, in perchlorates, where our DFT code's match a calculation with all the electrons."}, "notes": ["Sites are numbered by element in the order of the structure's list, and are given only where an element's atoms differ by 0.05 e or more.", "A Bader charge is not an oxidation state: in a salt it's usually smaller, and in an alloy it also counts how the atoms share the space.", "Our own script averages the atoms' charges, and gives any maximum of the density on a bond between two like atoms of a non-metal or metalloid to those atoms.", "The values leave out spin–orbit coupling.", "The remaining notes are on the crystal's structure and ground state.", "The magnetic orders were compared without spin–orbit coupling, which is strong on Ir, and can change which is lowest.", "r²SCAN+U can choose the wrong magnetic order, or give one to a crystal that really has none."], "caution": "The crystal's structure or ground state is in some doubt; see the notes after the results.", "values": {"mean_charges_e": {"Bi": 2.5, "Ni": 1.42, "Ir": 2.16, "O": -1.01}, "charges_of_unlike_sites_e": {"O1": -1.04, "O2": -0.98, "O3": -1.02}, "mean_basin_volumes_Å3": {"Bi": 13.4, "Ni": 8.7, "Ir": 11.2, "O": 11.9}}, "structure": {"cell": {"a": 4.68, "c": 9.576}, "sites": [["Bi", "2a", 0, 0, 0], ["Ni", "2a", 0, 0, 0.3307], ["Ir", "2a", 0, 0, 0.6668], ["O", "4c", 0.18, 0.18, 0.503], ["O", "4c", 0.1938, 0.1938, 0.8176], ["O", "4c", 0.2079, 0.2079, 0.171]], "relaxed_in": "r²SCAN+U (U = 2.4 eV on Ni)", "starting_structure": "a calculated one from the Alexandria database"}, "ground_state": {"method": "r²SCAN+U", "program": "our DFT code", "energy_above_hull_meV_per_atom": 9, "magnetic_order": "antiferromagnetic"}, "notes_on_the_results": {"notes": ["The remaining notes are on the crystal's structure and ground state.", "The ground state's band edges weren't searched for again with spin–orbit coupling, so its gap with that may be too wide.", "The crystal has moments on Ir, which has no U, and in our tests on such compounds the gap in r²SCAN+U was typically a third of HSE06's."]}, "run_times": {"this_property": ["Our DFT code, r²SCAN+U single point with Bader charges (36 atoms, 128 k-points, spin-polarised): 92 s on 16 vCPUs (AMD EPYC)."]}}